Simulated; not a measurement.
{"formula": "SrMg2Ga4Al", "space_group": "R-3m", "property": "optical response and colour of a metal", "method": {"name": "r²SCAN", "program": "dft", "known_error": "In our tests on 21 metals, its reflectance near 633 nm missed the measured one by 4 percentage points in the median, but by 19 to 28 in copper, TiN and AuAl₂, and in an earlier test by 38 in VN."}, "notes": ["The spectrum is that of independent particles, without local fields or spin–orbit coupling. The free electrons' damping isn't calculated, but taken as 0.1 eV. The transitions between bands are smeared by 0.1 eV, and their lifetimes, which would smooth peaks and dips, are left out.", "A reflectance is a flat surface's at normal incidence, and the colour is that of its mirror reflection in daylight. They and ε are means over polarisations. The film is free-standing and has that mean ε, and the sunlight is AM1.5G. The sphere is far smaller than the wavelength, and a value for a range is a mean over photon energy. The dip is the lowest clear local minimum from 390 to 750 nm, and its place is only rough.", "The lowest plasmon is taken as the first energy at which ε₁ rises through zero with an ε₂ under 2, or under 5 if that zero is sharp. The strongest peak of energy loss can lie far higher. Over 8 eV ε₁ often grazes zero, so the plasmon can be many eV wide, and another zero could have counted. Its energy hasn't been tested against measurement."], "structure": {"cell": {"a": 4.663, "c": 27.317}, "sites": [["Sr", "3a", 0, 0, 0], ["Mg", "6c", 0, 0, 0.2339], ["Ga", "6c", 0, 0, 0.1281], ["Ga", "6c", 0, 0, 0.4043], ["Al", "3b", 0, 0, 0.5]], "relaxed_in": "r²SCAN", "starting_structure": "a calculated one from the Alexandria database"}, "values": {"unscreened_plasma_energy_of_free_electrons_eV": 5.67, "least_unscreened_plasma_energy_over_polarisations_eV": 2.79, "polarisation_of_plasmon_and_onset": "across c", "lowest_plasmon_eV": 12.49, "interband_onset_eV": null, "reflectance_percent": {"450 nm": 75, "550 nm": 76, "633 nm": 74, "650 nm": 74}, "permittivity_at_633_nm": {"ε1": -16, "ε2": 28}, "dip_in_reflectance": {"wavelength_nm": 390, "reflectance_percent": 71}, "interband_ε2": {"0.5 eV": 104, "0.75 eV": 104, "1 eV": 59, "1.25 eV": 40, "1.5 eV": 31, "2 eV": 27, "3 eV": 11, "5 eV": 2.9}, "plasmonic_quality_−ε1/ε2_at_633_nm": 0.59, "colour_CIELAB": {"L*": 90, "a*": -1, "b*": 0, "C*": 1}, "sunlight_absorbed_by_an_opaque_piece_percent": 25, "daylight_through_a_10_nm_film_percent": 16, "width_of_hyperbolic_range_eV": 0.0, "absorption_of_a_small_sphere_in_water_um2_per_um3": {"400 to 700 nm": 8.4, "700 to 1350 nm": 2.1}, "mean_interband_ε2_from_800_to_2500_nm": 66}, "ground_state": {"method": "r²SCAN", "program": "dft", "energy_above_hull_meV_per_atom": 145, "magnetic_order": "none"}, "notes_on_the_results": {"notes": ["The free electrons' plasma energy is 5.67 eV (6.7 across c and 2.8 along c). The plasmon is given for light polarised across c, where the crystal conducts best. With the transitions between bands, the lowest plasmon lies at 12.49 eV, where that polarisation's ε₁ rises through zero and ε₂, with the free electrons' part, is 0.15.", "Up to 8 eV, the mean ε₂ of the transitions between bands has a local peak of 105 at 0.6 eV. For light polarised across c, the ε₂ of the transitions between bands is already over 1 at 0.3 eV, the lowest energy that is looked at, so no onset is given. A clear window, in which it stays under 1 just above the plasmon, is looked for only where the plasmon lies under 5 eV.", "At 633 nm, by axis, ε is −29 + 23i across c and 7.7 + 38i along c. Depending on the polarisation, it reflects 81% across c and 61% along c, a contrast of 20 points.", "The absorption of a small sphere of it in water has no strong, clear peak between 0.5 and 5 eV, but rises to 107 μm² per μm³ by 5 eV. The sphere's plasmon needs ε₁ near −3.5 and a small ε₂.", "From 0.39 eV to 2.32 eV, ε₁ is negative for one polarisation and positive for another. But to count as hyperbolic it has to be larger in size than ε₂ in both, and no such range is 0.05 eV wide. Within that stretch it comes nearest at 1.16 eV, where ε is −64 + 54i across c and 21 + 29i along c."]}, "run_times": {"this_property": ["r²SCAN single point with independent-particle optics (8 atoms, 432 k-points, 98 bands, k·p interpolation between the k-points): 45 s on 4 vCPUs (AMD EPYC)."]}}